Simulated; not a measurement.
{"material": "amorphous SiO₂/largely crystalline HfO₂ with an oxide layer of 75% Dy and 25% Sn", "family": "dipole layers between amorphous silica and largely crystalline hafnia", "design": {"dopant": "Dy", "codopant": "Sn", "share": 25}, "added_cations_1e14_per_cm2": {"Dy": 5.44, "Sn": 1.81}, "method": "Learned potentials made this structure. NEP89 quenched the two films, and PET-MAD relaxed them, and then, with every mass set to 25 u, melted the middle of the stack at 5000 K, held it at 3200 K for 4.5 ps, cooled it to 1400 K in 9 ps and then to 100 K, and relaxed it. r²SCAN in our DFT code at 500 eV (PAW, Γ point, dipole correction) then relaxed it for up to 12 steps, towards 0.12 eV/Å. Atoms tagged 0 stayed where the potentials put them, and those tagged 2 moved as one body. The undoped stacks' and crystalline oxides' values were calculated beforehand in our DFT code, with the same PAW files. A threshold shift is the vacuum step of a blank, which is the same stack with a layer of HfO₂, less this stack's. The learned potential is poor for open 4f shells, so it melted Y in place of Dy, and only the DFT relaxation tells the two apart. There Dy is trivalent, with its 4f electrons held in the core, so their levels are left out of the gap.", "check_against_measurements": "This method missed its check: for six elements, differences between mean shifts were 0.32 V off, where 0.25 was allowed and predicting no change gives 0.44. That supports a large change's direction, and not its size. The other quantities are unchecked. Measured with Dy alone, in other stacks: about −0.25 V from a 1 nm cap, of which an unknown share reached the interface (Van Elshocht et al., Journal of Vacuum Science and Technology B 27, 209, 2009). No measured shift was compared for Sn.", "limits": "There is no silicon channel, gate metal or fixed charge, and the layer was put at the interface by hand. The potentials have no explicit long-range electrostatics. PET-MAD's energies favour large dipoles more than r²SCAN's do, so it probably exaggerates differences between layers. The slab's free faces can set its gap. The melt's height is fixed by an assumed volume for each oxide, which the added thickness mostly repeats.", "note": "This is one small glass. Its step scatters from glass to glass by 0.6 to 1.2 V, depending on the layer, so only the mean of many is a prediction. A state's shares are as our DFT code divides it among the atoms, and another division would give other shares.", "caution": "Some of these results are doubtful; see the notes after them.", "zero_of_the_shifts": "The blank only adds HfO₂ to HfO₂, which should shift nothing, yet its vacuum step lies 0.26 ± 0.05 V from that of the stack with no layer, for an unknown cause. So the zero of these shifts is unsure by about that much, and those from the blank were mostly more negative than the measured ones. This layer's mean shift is negative from the blank and positive from the stack with no layer, so the calculation doesn't show which way it moves a threshold.", "threshold_shift_of_all_cells_V": {"mean": -0.245, "standard_error": 0.073, "cells": 123, "mean_from_the_stack_with_no_layer": 0.01}, "r2SCAN": {"vacuum_step_hafnia_less_silica_eV": -1.036, "slab_gap_eV": 2.398, "highest_filled_state_shares": {"Si": 0.0, "O": 0.94, "Hf": 0.05, "Dy": 0.01, "Sn": 0.0}, "lowest_empty_state_shares": {"Si": 0.01, "O": 0.55, "Hf": 0.03, "Dy": 0.01, "Sn": 0.4}, "threshold_shift_V": -0.507, "largest_force_left_eV_per_angstrom": 0.09, "dopants": {"Dy": {"effective_coordination_number": 5.32, "oxygen_bond_angstrom": 2.246, "share_of_its_oxygens_on_Si": 0.29, "share_of_its_oxygens_on_Hf": 0.68}, "Sn": {"effective_coordination_number": 4.47, "oxygen_bond_angstrom": 2.001, "share_of_its_oxygens_on_Si": 0.14, "share_of_its_oxygens_on_Hf": 0.43}}, "Si_O_Si_bridges": 42, "oxygens_on_one_Si": 11, "O_O_bonds": 0}, "structure_from_the_learned_potentials": {"cell_angstrom": [10.5, 10.5, 29.0], "elements": "Si O Si Si Si O O O O Si O O Si O O O O O Si O O Si O O Si Si O Si O Si O O O O Si O O Si O Si O O O Si Si O Si Si Si O Si O O O Si O O O O O O O O Si O O O O O Si O O Hf O Hf O O O O O O Hf O O O Hf Hf O Hf O O Hf Hf Hf O O Hf O Hf O O Hf Hf Hf O Hf O O O Hf O O Hf Hf Hf O O O O O O Hf O O Hf O O O O O O O O O O Hf O O Hf Hf O O O O Dy Dy O Dy O O Dy O O O O Sn Sn O O O Dy O Dy O O", "tags": "000010011100010000011100110110011101101110000110110000111001101111001000221212122212212122222111211121122122221122122121122111222221111112111111111111111111111111111", "positions_angstrom": [[8.664, 9.329, 6.211], [10.185, 8.838, 6.15], [7.684, 6.596, 6.064], [7.259, 2.282, 8.49], [5.03, 9.07, 11.852], [2.057, 10.131, 6.132], [5.978, 1.662, 7.696], [2.353, 6.146, 11.375], [4.506, 7.514, 11.906], [2.779, 2.374, 9.037], [9.453, 3.037, 5.217], [3.985, 9.291, 7.607], [4.941, 5.082, 6.237], [10.187, 10.408, 9.518], [10.035, 4.465, 7.466], [1.264, 8.725, 8.196], [8.048, 9.364, 7.731], [1.68, 3.224, 8.263], [7.469, 8.053, 8.53], [3.768, 10.07, 12.688], [3.521, 7.371, 9.441], [2.13, 9.807, 12.212], [6.226, 5.941, 5.721], [8.746, 0.332, 5.601], [5.202, 4.353, 9.171], [3.83, 6.53, 10.791], [8.416, 2.32, 7.375], [9.187, 0.86, 10.46], [4.168, 3.13, 9.279], [5.539, 1.998, 6.15], [4.389, 0.881, 5.88], [10.376, 6.404, 12.538], [0.314, 7.938, 10.573], [7.831, 1.329, 9.67], [3.386, 0.126, 6.921], [2.047, 2.148, 10.449], [0.566, 4.534, 9.992], [2.026, 5.938, 6.085], [8.868, 10.477, 11.748], [3.735, 0.539, 14.38], [6.703, 3.706, 9.12], [6.88, 1.986, 5.228], [7.811, 8.13, 5.463], [4.512, 8.522, 8.908], [0.859, 4.606, 8.38], [9.954, 2.258, 10.798], [0.804, 3.131, 10.892], [1.22, 8.806, 6.574], [1.106, 7.111, 11.772], [4.836, 5.308, 10.461], [9.922, 4.499, 5.837], [8.8, 5.603, 5.442], [1.813, 5.718, 7.686], [5.887, 7.891, 8.39], [9.78, 5.811, 13.998], [1.264, 3.544, 12.356], [6.415, 9.256, 12.627], [4.932, 5.23, 7.841], [3.539, 5.602, 5.619], [2.036, 9.802, 10.593], [1.236, 0.346, 13.01], [0.9, 5.006, 5.321], [4.883, 9.449, 10.266], [0.798, 9.25, 9.647], [7.893, 8.024, 10.068], [7.074, 2.754, 15.72], [4.967, 3.49, 5.926], [1.839, 7.519, 5.832], [1.764, 8.286, 12.713], [8.409, 1.913, 5.804], [7.998, 6.759, 7.678], [3.024, 1.074, 8.165], [6.032, 5.342, 22.257], [7.144, 3.592, 21.966], [9.834, 0.083, 19.625], [9.865, 0.09, 21.769], [8.304, 3.267, 18.444], [7.474, 1.843, 23.78], [0.318, 1.902, 20.104], [4.665, 1.839, 23.732], [9.864, 3.585, 21.765], [3.368, 0.089, 23.356], [10.481, 6.659, 15.166], [1.896, 0.088, 21.964], [7.145, 0.094, 21.967], [9.628, 7.86, 16.452], [0.78, 1.839, 22.246], [3.456, 5.43, 19.488], [0.782, 8.839, 22.248], [2.223, 8.84, 23.778], [2.223, 1.842, 23.772], [8.62, 3.589, 23.354], [0.782, 5.338, 22.247], [9.886, 3.747, 19.594], [4.996, 9.84, 17.847], [2.739, 10.126, 15.256], [6.033, 8.843, 22.255], [2.555, 0.299, 18.634], [10.054, 7.094, 19.61], [3.275, 8.398, 19.375], [4.616, 0.092, 21.773], [4.681, 7.055, 19.656], [1.443, 3.338, 14.264], [8.619, 0.092, 23.356], [7.476, 5.34, 23.783], [8.406, 1.885, 16.827], [9.917, 1.84, 23.725], [4.666, 5.341, 23.731], [1.894, 7.089, 21.965], [6.029, 1.842, 22.256], [2.554, 4.789, 15.1], [5.234, 7.562, 14.653], [3.368, 7.088, 23.357], [3.366, 3.589, 23.356], [6.912, 9.163, 18.194], [9.863, 7.088, 21.765], [4.666, 8.839, 23.728], [0.565, 7.054, 17.855], [2.223, 5.339, 23.777], [0.374, 8.902, 20.117], [5.096, 1.748, 19.934], [8.622, 7.09, 23.356], [7.476, 8.846, 23.782], [7.949, 10.368, 19.459], [4.558, 3.652, 19.467], [5.804, 8.862, 20.131], [4.615, 7.09, 21.772], [9.918, 5.338, 23.722], [4.615, 3.59, 21.773], [1.895, 3.591, 21.96], [9.918, 8.835, 23.724], [10.139, 4.286, 14.292], [5.456, 5.004, 15.276], [7.536, 8.343, 16.051], [8.791, 8.121, 18.382], [4.262, 10.373, 19.607], [0.691, 5.367, 20.076], [7.144, 7.093, 21.972], [0.206, 10.499, 14.756], [7.206, 5.204, 18.359], [3.265, 3.245, 17.872], [0.46, 3.783, 17.928], [5.926, 5.223, 20.13], [10.004, 0.934, 17.826], [2.572, 8.986, 17.294], [7.288, 10.202, 14.743], [8.698, 5.529, 19.657], [1.495, 1.894, 17.662], [5.259, 0.609, 14.841], [5.758, 3.885, 17.906], [5.068, 2.91, 15.975], [9.041, 1.04, 15.041], [3.21, 6.92, 16.838], [6.117, 7.04, 18.193], [9.33, 9.072, 14.212], [3.883, 6.229, 15.16], [6.882, 6.524, 15.283], [7.33, 0.257, 16.939], [8.191, 6.291, 13.761], [8.128, 5.831, 16.664], [1.974, 5.332, 17.943], [0.48, 9.336, 16.405], [8.522, 8.406, 12.037], [3.325, 2.115, 14.28], [0.945, 1.872, 15.511]]}, "structure_after_r2SCAN": {"cell_angstrom": [10.5, 10.5, 29.0], "elements": "Si O Si Si Si O O O O Si O O Si O O O O O Si O O Si O O Si Si O Si O Si O O O O Si O O Si O Si O O O Si Si O Si Si Si O Si O O O Si O O O O O O O O Si O O O O O Si O O Hf O Hf O O O O O O Hf O O O Hf Hf O Hf O O Hf Hf Hf O O Hf O Hf O O Hf Hf Hf O Hf O O O Hf O O Hf Hf Hf O O O O O O Hf O O Hf O O O O O O O O O O Hf O O Hf Hf O O O O Dy Dy O Dy O O Dy O O O O Sn Sn O O O Dy O Dy O O", "tags": "000010011100010000011100110110011101101110000110110000111001101111001000221212122212212122222111211121122122221122122121122111222221111112111111111111111111111111111", "positions_angstrom": [[8.664, 9.329, 6.211], [10.185, 8.838, 6.15], [7.684, 6.596, 6.064], [7.259, 2.282, 8.49], [4.978, 9.089, 11.814], [2.057, 10.131, 6.132], [5.978, 1.662, 7.696], [2.314, 6.159, 11.352], [4.465, 7.533, 11.874], [2.773, 2.372, 9.045], [9.453, 3.037, 5.217], [3.985, 9.291, 7.607], [4.941, 5.082, 6.237], [10.138, 10.401, 9.541], [10.035, 4.465, 7.466], [1.264, 8.725, 8.196], [8.048, 9.364, 7.731], [1.68, 3.224, 8.263], [7.469, 8.053, 8.53], [3.719, 10.134, 12.557], [3.513, 7.368, 9.418], [2.088, 9.826, 12.128], [6.226, 5.941, 5.721], [8.746, 0.332, 5.601], [5.196, 4.352, 9.171], [3.799, 6.53, 10.772], [8.416, 2.32, 7.375], [9.142, 0.86, 10.475], [4.166, 3.126, 9.277], [5.539, 1.998, 6.15], [4.389, 0.881, 5.88], [10.3, 6.47, 12.47], [0.281, 7.953, 10.533], [7.797, 1.322, 9.669], [3.386, 0.126, 6.921], [2.031, 2.177, 10.46], [0.533, 4.543, 9.972], [2.026, 5.938, 6.085], [8.772, 10.514, 11.774], [3.649, 0.753, 14.13], [6.701, 3.707, 9.118], [6.88, 1.986, 5.228], [7.811, 8.13, 5.463], [4.512, 8.522, 8.908], [0.859, 4.606, 8.38], [9.921, 2.256, 10.774], [0.76, 3.143, 10.869], [1.22, 8.806, 6.574], [1.067, 7.134, 11.731], [4.816, 5.309, 10.459], [9.922, 4.499, 5.837], [8.8, 5.603, 5.442], [1.813, 5.718, 7.686], [5.887, 7.891, 8.39], [9.622, 5.929, 13.918], [1.15, 3.63, 12.321], [6.378, 9.257, 12.557], [4.932, 5.23, 7.841], [3.539, 5.602, 5.619], [2.036, 9.794, 10.512], [1.142, 0.387, 12.821], [0.9, 5.006, 5.321], [4.867, 9.468, 10.232], [0.766, 9.259, 9.624], [7.897, 8.03, 10.056], [6.972, 3.094, 15.305], [4.967, 3.49, 5.926], [1.839, 7.519, 5.832], [1.738, 8.312, 12.665], [8.409, 1.913, 5.804], [7.998, 6.759, 7.678], [3.024, 1.074, 8.165], [5.613, 5.593, 21.95], [6.725, 3.843, 21.659], [9.35, 0.263, 19.322], [9.446, 0.34, 21.462], [7.863, 3.499, 18.153], [7.056, 2.094, 23.473], [-0.116, 2.127, 19.766], [4.247, 2.09, 23.425], [9.445, 3.836, 21.458], [2.949, 0.34, 23.048], [10.326, 6.803, 15.054], [1.477, 0.339, 21.656], [6.727, 0.345, 21.66], [9.435, 8.167, 16.169], [0.362, 2.09, 21.939], [3.096, 5.72, 19.28], [0.363, 9.09, 21.941], [1.805, 9.091, 23.471], [1.804, 2.093, 23.465], [8.201, 3.84, 23.046], [0.363, 5.589, 21.94], [9.44, 4.017, 19.302], [4.683, 10.12, 17.506], [2.672, 10.338, 15.005], [5.614, 9.094, 21.948], [2.338, 0.566, 18.412], [9.659, 7.36, 19.309], [2.986, 8.712, 19.131], [4.197, 0.343, 21.466], [4.332, 7.317, 19.33], [1.309, 3.516, 14.227], [8.2, 0.342, 23.048], [7.058, 5.591, 23.476], [8.19, 2.178, 16.518], [9.499, 2.091, 23.418], [4.248, 5.592, 23.424], [1.476, 7.34, 21.658], [5.611, 2.093, 21.949], [2.4, 4.955, 15.068], [4.913, 7.892, 14.589], [2.95, 7.339, 23.05], [2.947, 3.84, 23.049], [6.59, 9.464, 17.806], [9.444, 7.339, 21.458], [4.247, 9.09, 23.421], [0.181, 7.256, 17.617], [1.804, 5.59, 23.47], [-0.012, 9.146, 19.847], [4.847, 2.038, 19.697], [8.203, 7.34, 23.049], [7.057, 9.096, 23.475], [7.457, 10.731, 19.12], [4.184, 3.921, 19.201], [5.489, 9.102, 19.811], [4.196, 7.34, 21.465], [9.499, 5.588, 23.415], [4.196, 3.84, 21.466], [1.476, 3.842, 21.653], [9.499, 9.085, 23.417], [9.957, 4.402, 14.215], [5.251, 5.307, 14.888], [7.292, 8.656, 15.747], [8.531, 8.581, 18.088], [4.03, 10.667, 19.342], [0.278, 5.6, 19.779], [6.725, 7.344, 21.665], [0.139, 10.722, 14.606], [6.803, 5.436, 18.015], [2.743, 3.523, 17.886], [-0.018, 4.011, 17.625], [5.579, 5.477, 19.796], [9.644, 1.072, 17.527], [2.486, 9.296, 17.029], [7.228, 10.503, 14.394], [8.291, 5.812, 19.294], [1.105, 2.11, 17.645], [5.192, 0.909, 14.47], [5.292, 4.151, 17.517], [4.97, 3.182, 15.521], [8.967, 1.293, 14.776], [2.951, 7.128, 16.759], [5.79, 7.307, 17.839], [9.275, 9.216, 14.178], [3.643, 6.482, 15.073], [6.63, 6.856, 15.013], [7.038, 0.596, 16.552], [8.07, 6.513, 13.59], [7.83, 6.113, 16.398], [1.581, 5.544, 17.751], [0.397, 9.561, 16.22], [8.513, 8.386, 12.019], [3.172, 2.311, 14.021], [0.878, 2.018, 15.428]]}, "notes_on_the_results": {"known_limit": "Where our DFT code holds a lanthanide's 4f shell in the core, it uses pslibrary's PAW files with an added f projector. That projector was set by agreement with VASP, so a repeat in VASP isn't wholly independent. "}, "run_times": ["melt and quench of 2 cells with the learned potential PET-MAD, 64 runs (165 atoms): 2,145 to 5,283 s each on 4 vCPUs (AMD EPYC, Intel Xeon).", "r²SCAN relaxation in our DFT code, 126 runs (165 atoms): 118 to 1,327 s each on 16 vCPUs (AMD EPYC, Intel Xeon).", "HSE06 single point in our DFT code, 4 runs (165 atoms): 868 to 1,175 s each on 16 vCPUs (AMD EPYC, Intel Xeon)."]}